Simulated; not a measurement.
{"formula": "AcHF4", "space_group": "Cmcm", "property": "refractive index and optical absorption", "method": {"name": "r²SCAN by independent particles, moved to HSE06's gap, without excitons, local fields, phonons or spin–orbit coupling", "program": "dft", "known_error": "In our tests on 54 crystals with direct gaps over 1.2 eV, it missed the refractive index measured below the gap by 3% on average, while Abbe numbers were about a quarter too high, and absorption near the edge was often only half the measured."}, "notes": ["The onsets rest on HSE06's gap, which is too narrow in such halides, and leave out excitons, which lower a real edge and so take back part of that error. In our tests on five, that gap lay from 1.5 eV under the measured edge of absorption to 0.3 above it.", "The remaining notes are on the crystal's structure and ground state.", "The gap of a halide in r²SCAN is typically 25 to 35% too narrow, by our tests.", "With spin–orbit coupling a gap in r²SCAN is usually too narrow, so it needn't be nearer the real one than the gap without."], "caution": "Some of these results are doubtful; see the notes after them.", "values": {"refractive_index_at_long_wavelengths": 1.45, "electronic_permittivity": 2.11, "refractive_index_at_589_nm": 1.46, "birefringence_at_long_wavelengths": 0.009, "birefringence_at_589_nm": 0.009, "abbe_number": 100, "onset_of_direct_absorption_at_1_per_μm_eV": 9.37, "onset_above_band_gap_eV": 0.09, "onset_of_direct_absorption_at_10_per_μm_eV": 10.77, "direct_absorption_at_589_nm_per_μm": 0, "efficiency_of_an_ideal_solar_cell_0.5_μm_thick_by_direct_absorption_percent": 0.0}, "structure": {"cell": {"a": 4.053, "b": 12.926, "c": 7.344}, "sites": [["Ac", "4c", 0, 0.2283, 0.25], ["H", "4c", 0, 0.9558, 0.25], ["F", "4c", 0, 0.0363, 0.25], ["F", "4c", 0, 0.8588, 0.25], ["F", "8f", 0, 0.3184, 0.5532]], "relaxed_in": "r²SCAN", "starting_structure": "a calculated one from the Alexandria database"}, "ground_state": {"method": "r²SCAN", "program": "dft", "energy_above_hull_meV_per_atom": 67, "magnetic_order": "none"}, "notes_on_the_results": {"notes": ["Every transition is moved up by 1.24 eV, which makes the least direct gap 9.27 eV, as in HSE06. That is also its band gap.", "The transition across r²SCAN's least direct gap, at Γ, is weak: its Kane energy 2|p|²/m is 0.93 eV, as a mean over polarisations (0.00 along a, 0.00 along b and 2.8 along c). The first transition at that point whose mean Kane energy is 1 eV or more lies 0.08 eV higher.", "Some polarisation reaches 1 per μm at 9.31 eV, and at 9.60 eV all of them do, a spread of 0.29 eV. By axis, it is first reached at 9.37 eV along a, 9.60 eV along b and 9.31 eV along c.", "Up to 16 eV, the mean ε₂, smoothed by 0.1 eV, has a peak of 4.0 at 13.1 eV.", "Spin–orbit coupling, which is left out, narrows the least direct gap by 0.19 eV, and may move the onsets by as much.", "The remaining notes are on the crystal's structure and ground state.", "The crystal's relaxation began in space group P2_1/m with 12 atoms in the primitive cell, and ended within 0.03 Å of the higher symmetry of space group Cmcm."]}, "run_times": {"this_property": ["HSE06 single point with band energies (12 atoms, 45 k-points, bands at 8 k-points): 17 s on 16 vCPUs (Intel Xeon).", "r²SCAN single point with independent-particle optics, 2 runs (12 atoms, 96 k-points): 34 s (1 k-point for the optics, 56 empty bands) and 6.1 min (73 empty bands, k·p interpolation between the k-points) on 4 vCPUs (Intel Xeon).", "Together these used 31 vCPU-minutes."]}}